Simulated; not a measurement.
{"formula": "Sr2AuZn4Ge3", "space_group": "P-4m2", "property": "Mössbauer parameters", "of": {"nucleus": "197Au"}, "method": {"name": "r²SCAN", "program": "dft", "known_error": "Those of linear gold(I) were 11 to 38% too small, and those of square-planar gold(III) up to 1.9 mm/s off, most of all where the measured one is near zero."}, "notes": ["Spin–orbit coupling is left out, which can move the gradients at and beside Au. In our tests it moved some heavy elements' by next to nothing, and Bi's in Bi₂Se₃ by over half.", "The line was fitted to shifts from −1.47 to +2.45 mm/s, so one outside that range may be further off."], "values": {"sites": {"Au": {"isomer_shift_mm_per_s": null, "quadrupole_splitting_mm_per_s": -0.96, "Vzz_1e21_V_per_m2": -9.06, "asymmetry": 0, "Vzz_axis": "along c"}}}, "structure": {"cell": {"a": 4.331, "c": 10.772}, "sites": [["Sr", "2g", 0, 0.5, 0.2512], ["Au", "1a", 0, 0, 0], ["Zn", "1c", 0.5, 0.5, 0.5], ["Zn", "1d", 0, 0, 0.5], ["Zn", "2g", 0, 0.5, 0.8657], ["Ge", "1b", 0.5, 0.5, 0], ["Ge", "2g", 0, 0.5, 0.6336]], "relaxed_in": "r²SCAN", "starting_structure": "a calculated one from the Alexandria database"}, "ground_state": {"method": "r²SCAN", "program": "dft", "energy_above_hull_meV_per_atom": 24, "magnetic_order": "none"}, "notes_on_the_results": {"notes": ["The parameters are for atoms at rest. Velocities are for the γ ray of 77.3 keV. The splitting has the sign of eQVzz, for the ground level's tabulated quadrupole moment Q of +547 mb (Stone, IAEA, INDC(NDS)-0833, 2021).", "At Au the isomer shift comes out as +3.50 mm/s.", "At Au, a coarser mesh of k-points changes the quadrupole splitting by 0.07 mm/s.", "By Löwdin's projections in the DFT code, Au's d orbitals hold 9.70 electrons, and dxy + dx²−y² − (dxz + dyz)/2 − dz² is 0.00, with z along the axis of Vzz. These counts move charge from anions to cations, so they compare only between sites with like neighbours, and to about 0.03 electron. A positive imbalance makes Vzz more positive, but uneven p orbitals, which aren't counted, often outweigh it.", "The isomer shift is against a source in Pt, from the density at the nucleus by a straight line that is fitted to the measured shifts of 12 sites. It misses those by nearly a fifth of their range, so the shift isn't given as a value."]}, "run_times": {"this_property": ["r²SCAN single point with electric field gradients (10 atoms, 1,960 k-points): 2.8 min on 4 vCPUs (Intel Xeon).", "r²SCAN single point with electric field gradients on a coarser k-mesh as a check (10 atoms, 968 k-points): 62 s on 4 vCPUs (Intel Xeon).", "r²SCAN single point (10 atoms, 432 k-points): 33 s on 4 vCPUs (AMD EPYC).", "Together these used 17 vCPU-minutes."]}}